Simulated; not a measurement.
{"formula": "La3Co2Ni4", "space_group": "C2/m", "property": "magnetic moments under pressure", "method": {"name": "r²SCAN, from cells of slightly less and more volume with the shape and atoms relaxed, at 0 K", "program": "dft", "known_error": "In our tests of r²SCAN on three strongly magnetic metals, the net moment's fall with pressure was within 12% of the measured one in two of them, but three times too small in YFe₂, and in 29 crystals whose d ln m/d ln V was 1 or more, another meta-GGA found no magnetic order in half, and typically differed by a factor of two in the rest."}, "notes": ["The remaining notes are on the crystal's structure and ground state.", "r²SCAN puts the magnetic metals Cr, Fe and Co too low in energy beside many of their compounds, so one that has been made can seem unstable, most of all where that element is among its competing phases.", "r²SCAN can give a metal moments that are too large, or that the real one lacks, and can choose the wrong order."], "structure": {"cell": {"a": 10.827, "b": 4.038, "c": 8.122, "beta": 99.58}, "sites": [["La", "2a", 0, 0, 0], ["La", "4i", 0.3334, 0, 0.3291], ["Co", "4i", 0.3924, 0, 0.716], ["Ni", "4i", 0.0583, 0, 0.3843], ["Ni", "4i", 0.2794, 0, 0.9428]], "relaxed_in": "r²SCAN", "starting_structure": "a calculated one from the Alexandria database"}, "values": {"log_moment_slope_with_log_volume": 1.12, "hydrostatic_bulk_modulus_GPa": 85.2}, "ground_state": {"method": "r²SCAN", "program": "dft", "energy_above_hull_meV_per_atom": 80, "magnetic_order": "antiferromagnetic"}, "notes_on_the_results": {"notes": ["With 2% less and more volume (steps of 0.02 in ln V), and the shape and atoms relaxed, in the same magnetic order, the pressure changes by +1.77 and −1.64 GPa, which is a bulk modulus of 85.2 GPa. Each 1% of volume changes a by 0.39%, b by 0.25% and c by 0.33%, and the angles too.", "The integral of the spin density's size, which is 0.73 μB per atom, changes by −2.32% when squeezed and by +2.18% when stretched, so d ln m/d ln V is 1.12."]}, "run_times": {"this_property": ["r²SCAN relaxation in a fixed cell, 7 runs (18 atoms, 240 k-points, spin-polarised): from 42 s (1 step) to 1.7 min (4 steps) on 16 vCPUs (AMD EPYC), summing to 8.2 min."]}}